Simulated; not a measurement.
{"formula": "Hf3Al3C5", "space_group": "P6_3/mmc", "property": "relaxed structure and formation energy", "method": {"name": "r²SCAN", "program": "dft", "known_error": "On alloys and other crystals with few anions or none in our tests, it missed measured formation enthalpies by 0.05 eV per atom and volumes by 1.5% on average. Its competing phases and elements may have used one too. Put on one zero, their energies agreed within 0.13 meV per atom in nine of ten, but about one magnetic run in fifty ended in another state."}, "notes": ["A learned potential took the relaxation's first steps, and DFT finished it. No distortion of lower symmetry was looked for, except any that an order of spins or orbitals brings, so the crystal may be unstable against one.", "The values with spin–orbit coupling rest on a further run, with no atom moved. All the others leave it out.", "The hull is built from a list of measured and predicted phases of these elements, in the same method. Most of those were relaxed by a learned potential and then loosely by DFT, which in a few left the potential's cell as it was.", "In our tests the cohesive energies of 22 transition metals missed by 0.4 eV per atom on average, and a compound carries its elements' errors in proportion.", "The states at the Fermi level are averaged over about 0.1 eV.", "A label such as Hf1 counts that element's sites, in the structure's order.", "The formation energy is relative to hcp Hf, fcc Al and graphite.", "Our list of phases has no other structure of this formula, so none was compared."], "values": {"formation_energy_eV_per_atom": -0.713, "energy_above_hull_meV_per_atom": 0, "cohesive_energy_eV_per_atom": 6.89, "band_gap_eV": 0.0, "states_at_fermi_level_per_eV_per_atom": 0.07, "unenhanced_sommerfeld_coefficient_mJ_per_K2_per_mol_of_atoms": 0.18, "density_g_per_cm3": 8.6, "volume_Å3_per_atom": 11.87, "magnetic_order": "none", "formation_energy_with_spin_orbit_eV_per_atom": -0.712, "band_gap_with_spin_orbit_eV": 0.0, "states_at_fermi_level_with_spin_orbit_per_eV_per_atom": 0.08, "dimensions_of_bonding": 3, "is_polar": false, "nearest_neighbours_Å": {"Al–C": 1.92, "Hf–C": 2.27}, "neighbours": {"Hf1": "6 C at 2.35 Å and 12 Hf (6 at 3.22 and 6 at 3.32 Å) [HfC₆ octahedron]", "Hf2": "6 C (3 at 2.27 and 3 at 2.46 Å), 3 Al at 2.95 Å and 9 Hf (3 at 3.22 and 6 at 3.32 Å) [HfC₆ octahedron, angles 85 to 94°]", "Al1": "5 C (3 at 1.92 and 2 at 2.71 Å) [AlC₃ trigonal plane]", "Al2": "4 C (1 at 2.01 and 3 at 2.04 Å), 3 Al at 2.78 Å and 3 Hf at 2.95 Å [AlC₄ tetrahedron]", "C1": "5 Al (3 at 1.92 and 2 at 2.01 Å)", "C2": "4 Al (3 at 2.04 and 1 at 2.71 Å) and 3 Hf at 2.46 Å", "C3": "6 Hf (3 at 2.27 and 3 at 2.35 Å)"}, "lowest_mixture_of_other_formulas": [{"formula": "Hf4Al3C6", "space_group": "P6_3/mmc", "share_of_atoms": 0.591, "formation_energy_eV_per_atom": -0.772, "structure_is_by_analogy": true}, {"formula": "Hf2Al3C4", "space_group": "P6_3/mmc", "share_of_atoms": 0.409, "formation_energy_eV_per_atom": -0.619, "structure_is_from": "the Materials Project"}], "energy_above_that_mixture_meV_per_atom": -4}, "structure": {"cell": {"a": 3.319, "c": 27.392}, "sites": [["Hf", "2a", 0, 0, 0], ["Hf", "4f", "1/3", "2/3", 0.5944], ["Al", "2b", 0, 0, 0.25], ["Al", "4f", "1/3", "2/3", 0.1765], ["C", "2c", "1/3", "2/3", 0.25], ["C", "4e", 0, 0, 0.151], ["C", "4f", "1/3", "2/3", 0.0497]], "relaxed_in": "r²SCAN", "before_relaxation": {"source": "a calculated one from the Materials Project", "space_group": "P6_3/mmc", "cell": {"a": 3.313, "c": 27.34}, "sites": [["Hf", "2a", 0, 0, 0], ["Hf", "4f", "1/3", "2/3", 0.5944], ["Al", "2b", 0, 0, 0.25], ["Al", "4f", "1/3", "2/3", 0.1765], ["C", "2c", "1/3", "2/3", 0.25], ["C", "4e", 0, 0, 0.1509], ["C", "4f", "1/3", "2/3", 0.0497]]}}, "notes_on_the_results": {"notes": ["Through its 6 C, Hf1 shares edges with 12 Hf, and corners with 6 Hf (Hf–C–Hf 177°). Through its 6 C, Hf2 shares edges with 9 Hf and 3 Al, and corners with 3 Hf (Hf–C–Hf 177°) and 6 Al. Through its 5 C, Al1 shares edges with 6 Al, and corners with 6 Hf and 6 Al (Al–C–Al 120°). Through its 4 C, Al2 shares edges with 3 Hf and 3 Al, and corners with 3 Hf and 7 Al (Al–C–Al 109 to 180°).", "The relaxed crystal is itself among the listed phases, one from the Materials Project, and the Materials Project or the COD lists a sample in its space group.", "No moments survive from a start with parallel spins."]}, "run_times": {"relaxation_and_ground_state": ["r²SCAN single point, 2 runs (22 atoms): 8 s (49 k-points, spin-polarised) and 14 s (242 k-points, light settings) on 4 vCPUs (AMD EPYC).", "r²SCAN single point, 2 runs (22 atoms): 10 s (242 k-points, spin-polarised, light settings) and 13 s (450 k-points) on 16 vCPUs.", "r²SCAN relaxation (22 atoms, 242 k-points, 5 steps): 11 s on 16 vCPUs (AMD EPYC).", "r²SCAN single point with band energies (22 atoms, 288 k-points, bands at 106 k-points): 10 s on 16 vCPUs (AMD EPYC).", "r²SCAN single point with density of states (22 atoms, 162 k-points, 1,296-point k-mesh for the density of states): 14 s on 16 vCPUs (Intel Xeon).", "r²SCAN+SOC single point with density of states (22 atoms, 162 k-points, 1,296-point k-mesh for the density of states): 61 s on 16 vCPUs (Intel Xeon).", "Together these used 33 vCPU-minutes."]}}